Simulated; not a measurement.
{"formula": "Mg5InGa", "space_group": "C2/c", "property": "orbital make-up of the electronic states", "method": {"name": "r²SCAN, with Löwdin's projections of the states", "program": "our DFT code", "known_error": "In our tests on 61 crystals, our DFT code and VASP agreed within 0.05 eV on a centre and 1 point on a share nine times in ten, but another choice of orbitals often changes a share by 10 to 60% of itself, and typically moves a centre by 0.1 eV, or by 0.3 for an early metal's d and 0.7 for a metal's p."}, "notes": ["Our DFT code projects the states on free atoms' orbitals, made orthogonal by Löwdin's method, and our own script averages over energy, so counts and shares are approximate.", "A shell's centre is the mean energy of the middle 80% of its filled states, over all its element's atoms, and its marks are the means around their 10% and 90% points. Its count includes its share of the bonds, so a formally empty shell has one too.", "Energies are from the Fermi level, and states are counted down to −17 eV. A shell may have gaps between its marks, so its centre is a mean and needn't be a level. Weight in a distant band can pull a mark far out, and the centre too.", "Densities of states are of both spins, and are converged to about 5%, except beside narrow peaks and in dips. Those at the Fermi level are averaged over about 0.1 eV, so beside a steep edge they take in its tail.", "These states are calculated without spin–orbit coupling, which would split In 5p."], "caution": "Some of these results are doubtful; see the notes after them.", "values": {"filled_shells": {"In 5s": {"electrons_per_atom": 1.6, "centre_eV": -5.76, "lower_mark_eV": -7.6, "upper_mark_eV": -2.0}, "In 5p": {"electrons_per_atom": 3.5, "centre_eV": -2.59, "lower_mark_eV": -5.0, "upper_mark_eV": -0.7}, "Ga 4s": {"electrons_per_atom": 1.7, "centre_eV": -6.23, "lower_mark_eV": -8.0, "upper_mark_eV": -2.3}, "Ga 4p": {"electrons_per_atom": 3.5, "centre_eV": -2.51, "lower_mark_eV": -5.0, "upper_mark_eV": -0.6}}, "states_at_the_fermi_level_per_eV_per_atom": 0.33, "mean_states_per_eV_per_atom_in_ranges_from_the_fermi_level": {"−1.5 to 0 eV": 0.35, "−0.3 to 0 eV": 0.33, "0 to 0.3 eV": 0.34, "0 to 1.5 eV": 0.4}, "shares_at_the_fermi_level_percent": {"Ga 4p": 17, "In 5p": 16, "Ga 4s": 3, "In 5s": 3, "the rest": 60}, "states_at_the_fermi_level_per_eV_per_atom_of_its_element": {"In 5s": 0.075, "In 5p": 0.38, "Ga 4s": 0.077, "Ga 4p": 0.4}}, "structure": {"cell": {"a": 7.81, "b": 8.174, "c": 10.099, "beta": 107.5}, "sites": [["Mg", "4e", 0, 0.1572, 0.25], ["Mg", "8f", 0.1118, 0.3545, 0.5326], ["Mg", "8f", 0.2008, 0.1954, 0.8367], ["In", "4a", 0, 0, 0], ["Ga", "4e", 0, 0.4985, 0.25]], "relaxed_in": "r²SCAN", "starting_structure": "a calculated one from the Alexandria database"}, "ground_state": {"method": "r²SCAN", "program": "our DFT code", "energy_above_hull_meV_per_atom": 93, "magnetic_order": "none"}, "notes_on_the_results": {"notes": ["Within 1.5 eV of the Fermi level the density of states, per eV and atom and averaged over about 0.1 eV, is highest (0.46) at +1.15 eV. Within 1.5 eV of the Fermi level it is lowest (0.33) at −0.20 eV.", "The rest of the states lies in shells that aren't named, such as most elements' outer s, or in no orbital, as between the atoms. At the Fermi level it is so large that the named shells are a poor description. Most metals' empty p shells aren't projected on, so their neighbours' counts and shares take in part of that weight."]}, "run_times": {"this_property": ["Our DFT code, r²SCAN single point with density of states (14 atoms, 196 k-points, 1,008-point k-mesh for the density of states): 71 s on 16 vCPUs (Intel Xeon)."]}}